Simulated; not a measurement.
{"formula": "Ba3MgGe2O8", "space_group": "P-3m1", "property": "infrared spectrum", "method": {"name": "r²SCAN, from the harmonic vibrations at Γ and the Born charges", "program": "dft", "known_error": "In our tests of r²SCAN on 200 measured infrared and Raman lines of 41 crystals, half of the frequencies were within 1.6% and nine in ten within 7%, soft ones worst, but no intensity was compared with a measurement."}, "notes": ["By symmetry, the optical modes are 5A1g + 6Eg, seen in Raman spectra alone; 6A2u + 7Eu, seen in infrared spectra alone; and A1u + A2g, seen in neither.", "Only a few kinds of bond are examined in naming a mode's motion, so it may also stretch others.", "The lines are at their harmonic, transverse frequencies, and a negative one is imaginary. Stability away from Γ wasn't calculated. Intensities are areas, averaged over directions and for a mole of the formula as it's written. A relative one has the largest as 100, and is null where symmetry forbids the line. Brackets give the direction of the field that is absorbed. Only the main shares of the kinetic energy are given.", "The remaining notes are on the crystal's structure and ground state.", "The gap in r²SCAN is typically 20 to 30% too narrow, by our tests."], "caution": "Some of these results are doubtful; see the notes after them.", "values": {"infrared_active_lines": 13, "strongest_line_cm-1": null, "as_calculated_for_the_unstable_structure": {"strongest_line_cm-1": 694, "its_intensity_km_per_mol": 1857, "total_intensity_km_per_mol": 8430, "highest_polar_longitudinal_frequency_cm-1": 873, "lines": [{"frequency_cm-1": -41, "symmetry": "Eu (⊥ c)", "relative_intensity": 24, "raman_active": false, "kinetic_energy": "O 52%, Ba 44%"}, {"frequency_cm-1": 90, "symmetry": "Eg", "relative_intensity": null, "raman_active": true, "kinetic_energy": "Ba 65%, O 18%, Ge 17%"}, {"frequency_cm-1": 101, "symmetry": "A2u (∥ c)", "relative_intensity": 6, "raman_active": false, "kinetic_energy": "Ba 89%"}, {"frequency_cm-1": 103, "symmetry": "A1g", "relative_intensity": null, "raman_active": true, "kinetic_energy": "Ba 82%"}, {"frequency_cm-1": 104, "symmetry": "Eu (⊥ c)", "relative_intensity": 7, "raman_active": false, "kinetic_energy": "Ba 64%, O 33%"}, {"frequency_cm-1": 139, "symmetry": "Eg", "relative_intensity": null, "raman_active": true, "kinetic_energy": "O 70%, Ba 24%", "motion": "turns GeO₄ groups"}, {"frequency_cm-1": 148, "symmetry": "Eu (⊥ c)", "relative_intensity": 25, "raman_active": false, "kinetic_energy": "O 44%, Ba 31%, Ge 21%"}, {"frequency_cm-1": 153, "symmetry": "Eg", "relative_intensity": null, "raman_active": true, "kinetic_energy": "O 57%, Ge 32%", "motion": "shifts GeO₄ groups"}, {"frequency_cm-1": 153, "symmetry": "A2g", "relative_intensity": null, "raman_active": false, "kinetic_energy": "O 100%", "motion": "turns GeO₄ groups"}, {"frequency_cm-1": 166, "symmetry": "A2u (∥ c)", "relative_intensity": 26, "raman_active": false, "kinetic_energy": "Ba 47%, O 29%, Ge 16%"}, {"frequency_cm-1": 191, "symmetry": "A1u", "relative_intensity": null, "raman_active": false, "kinetic_energy": "O 100%", "motion": "turns GeO₄ groups"}, {"frequency_cm-1": 216, "symmetry": "A1g", "relative_intensity": null, "raman_active": true, "kinetic_energy": "Ge 49%, O 35%, Ba 15%", "motion": "shifts GeO₄ groups"}, {"frequency_cm-1": 277, "symmetry": "Eu (⊥ c)", "relative_intensity": 30, "raman_active": false, "kinetic_energy": "O 74%, Mg 21%", "motion": "bends GeO₄ groups"}, {"frequency_cm-1": 307, "symmetry": "A2u (∥ c)", "relative_intensity": 14, "raman_active": false, "kinetic_energy": "Mg 83%", "motion": "stretches Mg–O"}, {"frequency_cm-1": 309, "symmetry": "Eg", "relative_intensity": null, "raman_active": true, "kinetic_energy": "O 92%", "motion": "bends GeO₄ groups"}, {"frequency_cm-1": 309, "symmetry": "Eu (⊥ c)", "relative_intensity": 54, "raman_active": false, "kinetic_energy": "Mg 57%, O 41%", "motion": "stretches Mg–O"}, {"frequency_cm-1": 341, "symmetry": "Eu (⊥ c)", "relative_intensity": 42, "raman_active": false, "kinetic_energy": "O 54%, Ge 33%", "motion": "bends GeO₄ groups"}, {"frequency_cm-1": 349, "symmetry": "A2u (∥ c)", "relative_intensity": 49, "raman_active": false, "kinetic_energy": "O 64%, Ge 32%", "motion": "bends GeO₄ groups"}, {"frequency_cm-1": 359, "symmetry": "Eg", "relative_intensity": null, "raman_active": true, "kinetic_energy": "O 79%, Ge 21%", "motion": "bends GeO₄ groups"}, {"frequency_cm-1": 415, "symmetry": "A1g", "relative_intensity": null, "raman_active": true, "kinetic_energy": "O 80%, Ge 17%", "motion": "bends GeO₄ groups"}, {"frequency_cm-1": 673, "symmetry": "Eg", "relative_intensity": null, "raman_active": true, "kinetic_energy": "O 83%, Ge 17%", "motion": "stretches Ge–O antisymmetrically"}, {"frequency_cm-1": 694, "symmetry": "Eu (⊥ c)", "relative_intensity": 100, "raman_active": false, "kinetic_energy": "O 84%, Ge 16%", "motion": "stretches Ge–O antisymmetrically"}, {"frequency_cm-1": 755, "symmetry": "A2u (∥ c)", "relative_intensity": 33, "raman_active": false, "kinetic_energy": "O 92%", "motion": "stretches Ge–O"}, {"frequency_cm-1": 786, "symmetry": "A1g", "relative_intensity": null, "raman_active": true, "kinetic_energy": "O 94%", "motion": "stretches Ge–O"}, {"frequency_cm-1": 801, "symmetry": "A1g", "relative_intensity": null, "raman_active": true, "kinetic_energy": "O 87%", "motion": "stretches Ge–O"}, {"frequency_cm-1": 822, "symmetry": "A2u (∥ c)", "relative_intensity": 43, "raman_active": false, "kinetic_energy": "O 90%", "motion": "stretches Ge–O"}]}}, "structure": {"cell": {"a": 5.728, "c": 7.385}, "sites": [["Ba", "1a", 0, 0, 0], ["Ba", "2d", "1/3", "2/3", 0.3395], ["Mg", "1b", 0, 0, 0.5], ["Ge", "2d", "1/3", "2/3", 0.7715], ["O", "2d", "1/3", "2/3", 0.0041], ["O", "6i", 0.1689, 0.8311, 0.6773]], "relaxed_in": "r²SCAN", "starting_structure": "a calculated one from the Alexandria database"}, "ground_state": {"method": "r²SCAN", "program": "dft", "energy_above_hull_meV_per_atom": 8, "magnetic_order": "none"}, "notes_on_the_results": {"notes": ["No line or strength counts as a value, since the structure is unstable.", "The Born charges, as means over directions and each element's atoms, are 2.73 for Ba, 2.43 for Mg, 2.97 for Ge and −2.07 for O. A line's dipole needn't follow from the mean Born charges, since their principal values run from −2.94 to −1.50 for O.", "An imaginary frequency means that in r²SCAN the crystal would distort along that vibration. Moving the atoms along the vibration at 41i cm⁻¹ would lower the space group to Cm or C2, or further, depending on how its components are combined."]}, "run_times": {"this_property": ["r²SCAN DFPT Γ-point phonons, permittivity and Born charges with their ground state (14 atoms, 48 k-points, further k-points of its own for the field's response): 24 s on 16 vCPUs (Intel Xeon)."]}}